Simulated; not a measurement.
{"formula": "Ba2LaPd", "space_group": "P4/nmm", "property": "magnetic ground state among collinear orders", "method": {"name": "r²SCAN", "program": "dft", "known_error": "On metals with no moment on V to Ni or in an f shell in our tests, it told rightly whether a magnet has a net moment or is an antiferromagnet in 4 of 7, gave moments to 7 of 18 that have no magnetic order, and made weak magnets' moments several times too large. Its competing phases and elements may have used any of our builds. Put on one zero, their energies agreed within 0.13 meV per atom in nine of ten, but about one magnetic run in fifty ended in another state."}, "notes": ["The moments are spins alone, and a site's is that within a sphere whose radius is about 0.4 of its atom's shortest bond.", "A label such as Ba1 counts that element's sites, in the structure's order.", "The polarisation is averaged over about 0.1 eV.", "r²SCAN can give a metal moments that are too large, or that the real one lacks, and can choose the wrong order."], "caution": "Some of these results are doubtful; see the notes after them.", "structure": {"origin_choice": 2, "cell": {"a": 4.274, "c": 20.358}, "sites": [["Ba", "2c", 0.25, 0.25, 0.0881], ["Ba", "2c", 0.25, 0.25, 0.7323], ["La", "2c", 0.25, 0.25, 0.4323], ["Pd", "2c", 0.25, 0.25, 0.577]], "relaxed_in": "r²SCAN", "starting_structure": "a calculated one from the Alexandria database"}, "values": {"magnetic_order": "ferromagnetic", "kind_of_order_is_decided_in_this_method": false, "net_moment_μB_per_formula_unit": 0.08, "magnetisation_T": 0.005, "site_moments_μB": {"Ba1": [0.08, 0.04], "Ba2": [0.02, -0.02]}, "spin_polarisation_at_fermi_level_percent": 8, "list_of_orders_from_another_structure_or_filling": [{"order": "spins opposed in none of the Ba1–Ba1 pairs at 4.29 Å and all at 4.64 Å", "energy_meV_per_magnetic_atom": -30}, {"order": "parallel spins on Ba1 with the smaller Ba1 opposed", "energy_meV_per_magnetic_atom": -17.0}, {"order": "parallel spins with another filling of the orbitals", "energy_meV_per_magnetic_atom": -16.7}, {"order": "parallel spins", "energy_meV_per_magnetic_atom": 0}]}, "ground_state": {"method": "r²SCAN", "program": "dft", "energy_above_hull_meV_per_atom": null}, "notes_on_the_results": {"notes": ["By their coarse meshes of k-points, the list's energies can be several meV off.", "The runs in the list of orders had another structure, spin state or filling of the orbitals than the ground state, so their energies don't measure the coupling of its spins.", "The magnetic order is undecided, since no other order was obtained on this structure. The values are for the one that reached it.", "This is the lowest state found from seven collinear starts. The list's distances and energies, per magnetic atom, are from rougher runs with fewer k-points, on the structure to which parallel spins first relaxed. With the two compared states relaxed and with the full k-points, the lowest of them no longer lies lower. The list leaves out the state without moments, which lies at +89. The atoms that count as magnetic here are 1/4 of the Ba.", "Parallel spins gain 26 meV per magnetic atom by a distortion that changes the crystal's symmetry, to which an opposed start led. No other order was obtained there, so none is compared with it.", "A distortion to a lower symmetry shifts atoms by up to 0.02 Å, which is averaged out in the structure that is given.", "The bands are those of the cell of 16 atoms that gives the energy. It is made of copies or near copies of a smaller one, of 8 atoms, but a fresh run in that ended 3.9 meV per atom higher, with no gap on its own k-mesh. Such a difference can come from another state of the electrons, from a slight distortion that is lost, or from the k-mesh.", "A further start on the same structure and k-points, with the DFT code's light search for a lower state, ended at the same energy, as far as two builds can be compared. That search tries few states, and is no full test of this one's stability, so there may be a lower one, with other bands."]}}